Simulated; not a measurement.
{"formula": "Ba2ZnGa3Sn4", "space_group": "P-4m2", "property": "electric field gradients and quadrupole couplings", "method": {"name": "r²SCAN", "program": "dft", "known_error": "In our tests on 74 crystals, 83 quadrupole couplings of various elements lay typically 10% from the measured ones, and within 25% four times in five, though small ones can be far off."}, "notes": ["The gradients are for atoms at rest. Vzz is the tensor's principal value of largest size. A coupling is the size of eQVzz/h, for the isotope's tabulated quadrupole moment Q (Stone, IAEA, INDC(NDS)-0833, 2021). A site's number counts its element's sites in the structure's order.", "Spin–orbit coupling is left out, which can move the gradients at and beside Sn. In our tests it moved some heavy elements' by next to nothing, and Bi's in Bi₂Se₃ by over half.", "The remaining notes are on the crystal's structure and ground state.", "r²SCAN puts grey tin, the reference for Sn, about 0.1 eV per atom too far below white tin, the metal (against the real difference in Mehl et al., arXiv:2010.07168). So a metal's formation energy can be about 0.1 eV too high for each Sn atom, as our fit to measured intermetallics also finds, with a wide scatter. That changes its energy above the hull only where elemental Sn is a competing phase."], "caution": "Some of these results are doubtful; see the notes after them.", "structure": {"cell": {"a": 5.027, "c": 10.639}, "sites": [["Ba", "2g", 0, 0.5, 0.2412], ["Zn", "1a", 0, 0, 0], ["Ga", "1b", 0.5, 0.5, 0], ["Ga", "2g", 0, 0.5, 0.6228], ["Sn", "1c", 0.5, 0.5, 0.5], ["Sn", "1d", 0, 0, 0.5], ["Sn", "2g", 0, 0.5, 0.8775]], "relaxed_in": "r²SCAN", "starting_structure": "a calculated one from the Alexandria database"}, "values": {"sites": {"Ba": {"Vzz_1e21_V_per_m2": 0.76, "asymmetry": 0.28, "isotope": "137Ba", "quadrupole_coupling_size_MHz": 4.35, "highest_NQR_line_MHz": 2.2}, "Zn": {"Vzz_1e21_V_per_m2": -0.62, "asymmetry": 0.0, "isotope": "67Zn", "quadrupole_coupling_size_MHz": 1.83, "highest_NQR_line_MHz": 0.548}, "Ga1": {"Vzz_1e21_V_per_m2": -4.97, "asymmetry": 0.0, "Vzz_axis": "along c", "isotope": "69Ga", "quadrupole_coupling_size_MHz": 20.5, "highest_NQR_line_MHz": 10.3}, "Ga2": {"Vzz_1e21_V_per_m2": -2.54, "asymmetry": 0.02, "Vzz_axis": "along c (towards a neighbouring Sn)", "isotope": "69Ga", "quadrupole_coupling_size_MHz": 10.5, "highest_NQR_line_MHz": 5.26}, "Sn1": {"Vzz_1e21_V_per_m2": -16.9, "asymmetry": 0.0}, "Sn2": {"Vzz_1e21_V_per_m2": -17.2, "asymmetry": 0.0}, "Sn3": {"Vzz_1e21_V_per_m2": -6.41, "asymmetry": 0.43}}}, "ground_state": {"method": "r²SCAN", "program": "dft", "energy_above_hull_meV_per_atom": 29, "magnetic_order": "none"}, "notes_on_the_results": {"notes": ["By Löwdin's projections, Ga1's p orbital along the axis of Vzz holds 0.76 electrons, and the two across it 0.66 each on average; Ga2's p orbital along the axis of Vzz holds 0.75 electrons, and the two across it 0.72 each on average. These counts move charge from anions to cations, so they compare only between sites with like neighbours, and to about 0.03 electron. In our tests an imbalance of under 0.2 electron followed the gradient poorly.", "At Ba, Zn, Sn1, Sn2 and Sn3, a coarser mesh of k-points may change the gradient by up to a quarter, or by 0.04 × 10²¹ V/m² where it is small."]}, "run_times": {"this_property": ["r²SCAN single point with electric field gradients (10 atoms, 1,440 k-points): 23 s on 16 vCPUs (AMD EPYC).", "r²SCAN single point with electric field gradients (10 atoms, 648 k-points): 68 s on 4 vCPUs (AMD EPYC).", "r²SCAN single point (10 atoms, 384 k-points): 50 s on 4 vCPUs (AMD EPYC).", "Together these used 14 vCPU-minutes."]}}